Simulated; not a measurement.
{"formula": "Mg3SeS2", "space_group": "Immm", "property": "point defect", "of": {"defect": "Se vacancy"}, "method": {"name": "DD-RSH-CAM supercell at one k-point, with the atoms held where r²SCAN left them after a search in PBEsol, and corrected for its size", "program": "VASP 6.6.1, with our DFT code for the band gap and the permittivities, and pydefect 0.10.1 for the correction", "known_error": "Seven anion vacancies' levels were 0.2 eV from measured ones on average."}, "notes": ["Charges from +2 to 0 were calculated, in a supercell of 54 atoms whose images lie 11.2 Å apart. There, at one mean-value k-point, away from Γ, VASP relaxed seven defect structures with PBEsol, and then, with r²SCAN, the best at each charge that the defect held. A relaxation stops, often at its first step in the second functional, once it is predicted to gain under 4 meV more in the first or 8 meV in the second, and that gain is counted. One that runs out of steps may have up to 50 meV left. The size correction (after Kumagai and Oba) uses a static permittivity of 15.5 to 17.0 by axis.", "The remaining notes are on the crystal's structure and ground state.", "The gap in r²SCAN is typically 20 to 30% too narrow, by our tests."], "caution": "Some of these results are doubtful; see the notes after them.", "structure": {"cell": {"a": 3.74, "b": 5.302, "c": 11.236}, "sites": [["Mg", "2a", 0, 0, 0], ["Mg", "4i", 0, 0, 0.3254], ["Se", "2d", 0.5, 0, 0.5], ["S", "4j", 0.5, 0, 0.1665]], "relaxed_in": "r²SCAN", "starting_structure": "a calculated one from the Alexandria database"}, "values": {"host_band_gap_eV": 3.77, "stable_charges": [2, 1, 0], "further_charges_may_be_stable": true, "transition_levels": [{"charges": "+2/+1", "above_valence_band_eV": 2.25, "below_conduction_band_eV": 1.52}, {"charges": "+1/0", "above_valence_band_eV": 2.65, "below_conduction_band_eV": 1.13}]}, "ground_state": {"method": "r²SCAN", "program": "our DFT code", "energy_above_hull_meV_per_atom": 15, "magnetic_order": "none"}, "notes_on_the_results": {"notes": ["VASP then ran DD-RSH-CAM on three of the defect's structures and on the perfect cell, with the atoms held. Those are the states that were stable in r²SCAN or might become so, and the hybrid hasn't tested any other charge. The valence-band top is the perfect cell's highest level, moved by r²SCAN's step from its k-point to the true top, and the gap of 3.8 eV is DD-RSH-CAM's by our DFT code. DD-RSH-CAM's share of exact exchange falls from 100% at short range to 19% at long range, which is the inverse of the crystal's electronic permittivity, and is half way between at 0.4 Å.", "As the Fermi level rises through the gap, the defect's charge goes from +2 to +1, then 0. (+2/+1) lies 2.25 eV above the valence-band top and 1.52 eV below the conduction-band bottom. (+1/0) lies 2.65 eV above the valence-band top and 1.13 eV below the conduction-band bottom. No negative state was found to be stable in the gap.", "Counting from the valence-band top, the study from r²SCAN's energies, in HSE06's gap of 3.2 eV, has (+2/+1) at 1.85 eV; (+1/0) at 2.31 eV. That puts (+2/+1) 1.38 eV and (+1/0) 0.91 eV below HSE06's conduction-band bottom.", "At a charge of +2, its 6 nearest Mg (at first 2.65 to 2.71 Å away) move about 0.2 Å outwards. At a charge of +1, with one unpaired electron, its 6 nearest Mg (at first 2.65 to 2.71 Å away) move about 0.05 Å outwards. At a charge of 0, its 6 nearest Mg (at first 2.65 to 2.71 Å away) move about 0.1 Å inwards.", "No run was made at a negative charge, since the search stops where PBEsol shows no level of the defect's own for more electrons, so such a state isn't ruled out."]}, "run_times": {"this_property": ["Our DFT code, r²SCAN DFPT permittivity and Born charges with their ground state (6 atoms, 135 k-points, further k-points of its own for the field's response): 29 s on 4 vCPUs (AMD EPYC).", "Our DFT code, RPA@r²SCAN dielectric matrix at one q-point with its ground state (6 atoms, 9 k-points, 1,000 empty bands, 150 eV screening cutoff): 12 s on 16 vCPUs (AMD EPYC).", "Our DFT code, DD-RSH-CAM single point (6 atoms, 72 k-points): 19 s on 16 vCPUs (AMD EPYC).", "Our DFT code, DD-RSH-CAM's screened stand-in single point with band energies (6 atoms, 72 k-points, bands at 1 k-point): 22 s on 16 vCPUs (AMD EPYC).", "Our DFT code, r²SCAN single point (6 atoms, 72 k-points): 7 s on 4 vCPUs (AMD EPYC).", "Our DFT code, HSE06 single point with band energies (6 atoms, 72 k-points, bands at 1 k-point): 22 s on 16 vCPUs (AMD EPYC).", "Our DFT code, r²SCAN single point with band energies (6 atoms, 243 k-points, bands at 4 k-points): 10 s on 4 vCPUs (AMD EPYC).", "Our DFT code, r²SCAN DFPT Γ-point phonons, permittivity and Born charges with their ground state (6 atoms, 135 k-points, further k-points of its own for the field's response): 13 s on 16 vCPUs (AMD EPYC).", "pydefect, finite-size charge corrections, 8 runs: 2 to 3 s each on 4 vCPUs, summing to 23 s.", "Its runs, timed or not, include those on the perfect crystal, and the semilocal search for the defect's structures."]}}